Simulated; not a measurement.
{"formula": "NiRh2", "space_group": "P4/nmm", "property": "relaxed structure and formation energy", "method": {"name": "r²SCAN", "program": "dft", "known_error": "On magnetic metals in our tests, it missed measured formation enthalpies by 0.08 eV per atom and volumes by 2% on average. Its competing phases and elements may have used any of our builds. Put on one zero, their energies agreed within 0.13 meV per atom in nine of ten, but about one magnetic run in fifty ended in another state."}, "notes": ["A learned potential took the relaxation's first steps, and DFT finished it. No distortion of lower symmetry was looked for, except any that an order of spins or orbitals brings, so the crystal may be unstable against one.", "The hull is built from a list of measured and predicted phases of these elements, in the same method. Most of those were relaxed by a learned potential and then loosely by DFT, which in a few left the potential's cell as it was.", "In our tests the cohesive energies of 22 transition metals missed by 0.4 eV per atom on average, and a compound carries its elements' errors in proportion.", "The states at the Fermi level are averaged over about 0.1 eV.", "A label such as Rh1 counts that element's sites, in the structure's order.", "The formation energy is relative to ferromagnetic fcc Ni and fcc Rh.", "Our list of phases has no other structure of this formula, so none was compared.", "r²SCAN can give a metal moments that are too large, or that the real one lacks, and can choose the wrong order."], "caution": "Some of these results are doubtful; see the notes after them.", "structure": {"origin_choice": 2, "cell": {"a": 2.657, "c": 10.873}, "sites": [["Ni", "2c", 0.25, 0.25, 0.0737], ["Rh", "2c", 0.25, 0.25, 0.4121], ["Rh", "2c", 0.25, 0.25, 0.7645]], "relaxed_in": "r²SCAN", "before_relaxation": {"source": "a calculated one from the Alexandria database", "space_group": "P4/nmm", "origin_choice": 2, "cell": {"a": 2.703, "c": 10.856}, "sites": [["Ni", "2c", 0.25, 0.25, 0.0727], ["Rh", "2c", 0.25, 0.25, 0.4113], ["Rh", "2c", 0.25, 0.25, 0.7658]]}}, "values": {"formation_energy_eV_per_atom": 0.033, "energy_above_hull_meV_per_atom": 34, "cohesive_energy_eV_per_atom": 5.14, "band_gap_eV": 0.0, "states_at_fermi_level_per_eV_per_atom": 1.16, "unenhanced_sommerfeld_coefficient_mJ_per_K2_per_mol_of_atoms": 2.74, "density_g_per_cm3": 11.44, "volume_Å3_per_atom": 12.8, "magnetic_order": "ferromagnetic", "kind_of_order_is_decided_in_this_method": false, "net_moment_μB_per_formula_unit": 1.37, "dimensions_of_bonding": 3, "is_polar": false, "nearest_neighbours_Å": {"Ni–Ni": 2.47, "Ni–Rh": 2.57, "Rh–Rh": 2.66}, "neighbours": {"Ni": "8 Ni (4 at 2.47 and 4 at 2.66 Å) and 4 Rh at 2.57 Å [cuboctahedron]", "Rh1": "12 Rh (4 at 2.66, 4 at 2.68 and 4 at 2.69 Å) [cuboctahedron]", "Rh2": "4 Ni at 2.57 Å and 8 Rh (4 at 2.66 and 4 at 2.69 Å) [cuboctahedron]"}, "lowest_mixture_of_other_formulas": [{"formula": "Rh", "share_of_atoms": 0.583}, {"formula": "Ni4Rh", "space_group": "I4/m", "share_of_atoms": 0.417, "formation_energy_eV_per_atom": -0.002, "structure_is_from": "Alexandria"}], "energy_above_that_mixture_meV_per_atom": 34}, "notes_on_the_results": {"notes": ["The magnetic order is undecided, since the lowest states are too close to rank with confidence."]}, "run_times": {"relaxation_and_ground_state": ["The learned potential PET-OMat, first guess at the structure, which DFT may not use (6 atoms): 10 s on 4 vCPUs (AMD EPYC).", "r²SCAN single point, 18 runs: from 8 s (6 atoms, 392 k-points, light settings) to 54 s (12 atoms, 196 k-points, spin-polarised, light settings) on 4 vCPUs (Intel Xeon), summing to 7.3 min.", "r²SCAN single point, 4 runs (spin-polarised): from 16 s (12 atoms, 200 k-points, light settings) to 48 s (24 atoms, 128 k-points, light settings) on 16 vCPUs (Intel Xeon), summing to 2.0 min.", "r²SCAN relaxation, 6 runs (spin-polarised): from 14 s (6 atoms, 484 k-points, 6 steps) to 56 s (12 atoms, 616 k-points, 4 steps) on 16 vCPUs (Intel Xeon), summing to 3.7 min.", "r²SCAN single point with band energies (6 atoms, 1,352 k-points, bands at 255 k-points, spin-polarised): 35 s on 16 vCPUs (Intel Xeon).", "Together these used 2.2 vCPU-hours."]}}